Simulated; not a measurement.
{"formula": "VPd12Au3", "space_group": "P4/mmm", "property": "orbital make-up of the electronic states", "method": {"name": "r²SCAN, with Löwdin's projections of the states", "program": "our DFT code", "known_error": "In our tests on 61 crystals, our DFT code and VASP agreed within 0.05 eV on a centre and 1 point on a share nine times in ten, but another choice of orbitals often changes a share by 10 to 60% of itself, and typically moves a centre by 0.1 eV, or by 0.3 for an early metal's d and 0.7 for a metal's p."}, "notes": ["Our DFT code projects the states on free atoms' orbitals, made orthogonal by Löwdin's method, and our own script averages over energy, so counts and shares are approximate.", "A shell's centre is the mean energy of the middle 80% of its filled states, over all its element's atoms, and its marks are the means around their 10% and 90% points. Its count includes its share of the bonds, so a formally empty shell has one too.", "Energies are from the Fermi level, and states are counted down to −12 eV, or −17 for V 3d. A shell may have gaps between its marks, so its centre is a mean and needn't be a level. Weight in a distant band can pull a mark far out, and the centre too.", "Densities of states are of both spins, and are converged to about 5%, except beside narrow peaks and in dips. Those at the Fermi level are averaged over about 0.1 eV, so beside a steep edge they take in its tail.", "The rest of the states lies in shells that aren't named, such as most elements' outer s, or in no orbital, as between the atoms. Most metals' empty p shells aren't projected on, so their neighbours' counts and shares take in part of that weight.", "These states are calculated without spin–orbit coupling, which would split Au 5d.", "The remaining notes are on the crystal's structure and ground state.", "r²SCAN can give a metal moments that are too large, or that the real one lacks, and can choose the wrong order."], "values": {"filled_shells": {"V 3d": {"electrons_per_atom": 3.7, "centre_eV": -2.13, "lower_mark_eV": -4.6, "upper_mark_eV": -0.2}, "Pd 4d": {"electrons_per_atom": 9.3, "centre_eV": -2.49, "lower_mark_eV": -4.8, "upper_mark_eV": -0.5}, "Au 5d": {"electrons_per_atom": 9.7, "centre_eV": -3.98, "lower_mark_eV": -5.3, "upper_mark_eV": -1.2}}, "states_at_the_fermi_level_per_eV_per_atom": 1.16, "mean_states_per_eV_per_atom_in_ranges_from_the_fermi_level": {"−1.5 to 0 eV": 1.68, "−0.3 to 0 eV": 1.49, "0 to 0.3 eV": 0.78, "0 to 1.5 eV": 0.52}, "shares_at_the_fermi_level_percent": {"Pd 4d": 78, "V 3d": 9, "Au 5d": 5, "the rest": 8}, "states_at_the_fermi_level_per_eV_per_atom_of_its_element": {"V 3d": 1.68, "Pd 4d": 1.21, "Au 5d": 0.28}}, "structure": {"cell": {"a": 3.932, "c": 15.802}, "sites": [["V", "1a", 0, 0, 0], ["Pd", "1c", 0.5, 0.5, 0], ["Pd", "1d", 0.5, 0.5, 0.5], ["Pd", "2h", 0.5, 0.5, 0.2454], ["Pd", "4i", 0, 0.5, 0.1169], ["Pd", "4i", 0, 0.5, 0.3734], ["Au", "1b", 0, 0, 0.5], ["Au", "2g", 0, 0, 0.2463]], "relaxed_in": "r²SCAN", "starting_structure": "a calculated one from the Alexandria database"}, "ground_state": {"method": "r²SCAN", "program": "our DFT code", "energy_above_hull_meV_per_atom": 12, "magnetic_order": "antiferromagnetic"}, "notes_on_the_results": {"notes": ["Within 1.5 eV of the Fermi level the density of states, per eV and atom and averaged over about 0.1 eV, is highest (2.09) at −1.40 eV. Within 1.5 eV of the Fermi level it is lowest (0.33) at +0.90 eV."]}, "run_times": {"this_property": ["Our DFT code, r²SCAN single point with density of states (32 atoms, 147 k-points, 720-point k-mesh for the density of states, spin-polarised): 7.7 min on 16 vCPUs (Intel Xeon)."]}}